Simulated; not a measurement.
{"formula": "SiSe2", "space_group": "I-42d", "property": "orbital make-up of the electronic states", "method": {"name": "r²SCAN+rVV10, with Löwdin's projections of the states", "program": "our DFT code", "known_error": "In our tests on 61 crystals, our DFT code and VASP agreed within 0.05 eV on a centre and 1 point on a share nine times in ten, but another choice of orbitals often changes a share by 10 to 60% of itself, and typically moves a centre by 0.1 eV, or by 0.3 for an early metal's d and 0.7 for a metal's p."}, "notes": ["Our DFT code projects the states on free atoms' orbitals, made orthogonal by Löwdin's method, and our own script averages over energy, so counts and shares are approximate.", "A shell's centre is the mean energy of the middle 80% of its filled states, over all its element's atoms, and its marks are the means around their 10% and 90% points. Its count includes its share of the bonds, so a formally empty shell has one too.", "Energies are from the valence-band top, and states are counted down to −17 eV. A shell may have gaps between its marks, so its centre is a mean and needn't be a level. Weight in a distant band can pull a mark far out, and the centre too.", "The shares of the highest filled and the lowest empty state are means over any states that are degenerate with them. Those within 0.3 eV can differ, since a flatter band nearby can outweigh that state.", "These states are calculated without spin–orbit coupling, which would split Se 4p.", "The remaining notes are on the crystal's structure and ground state.", "The gap in r²SCAN+rVV10 is typically 20 to 30% too narrow, by our tests."], "caution": "Some of these results are doubtful; see the notes after them.", "values": {"filled_shells": {"Si 3p": {"electrons_per_atom": 2.3, "centre_eV": null, "lower_mark_eV": null, "upper_mark_eV": -1.9}, "Se 4p": {"electrons_per_atom": 4.4, "centre_eV": -2.28, "lower_mark_eV": -5.9, "upper_mark_eV": -0.4}}, "shares_within_0.3_eV_of_the_valence_band_top_percent": {"Se 4p": 95, "Si 3p": 2, "the rest": 3}, "shares_within_0.3_eV_of_the_conduction_band_bottom_percent": {"Se 4p": 38, "Si 3p": 22, "the rest": 40}, "shares_of_the_highest_filled_state_percent": {"Se 4p": 97, "Si 3p": 1, "the rest": 2}, "shares_of_the_lowest_empty_state_percent": {"Se 4p": 38, "Si 3p": 20, "the rest": 42}}, "structure": {"cell": {"a": 5.784, "c": 9.17}, "sites": [["Si", "4a", 0, 0, 0], ["Se", "8d", 0.2334, 0.25, 0.125]], "relaxed_in": "r²SCAN+rVV10", "starting_structure": "a calculated one from the Alexandria database"}, "ground_state": {"method": "r²SCAN+rVV10", "program": "our DFT code", "energy_above_hull_meV_per_atom": 0, "magnetic_order": "none"}, "notes_on_the_results": {"notes": ["Part of Si 3p lies far down, among the s bands, which pull its lower mark down to −13.0 eV, and can pull its centre too, which comes out at −5.65 eV, so neither is given as a value.", "The rest of the states lies in shells that aren't named, such as most elements' outer s, or in no orbital, as between the atoms. At the conduction-band bottom it is so large that the named shells are a poor description."]}, "run_times": {"this_property": ["Our DFT code, r²SCAN+rVV10 single point with density of states (6 atoms, 6×6×6 k-mesh, 12×12×12 k-mesh for the density of states): 13 s on 16 vCPUs (AMD EPYC)."]}}